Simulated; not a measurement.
{"formula": "SrMg2Al9", "space_group": "R-3m", "property": "electric field gradients and quadrupole couplings", "method": {"name": "r²SCAN", "program": "dft", "known_error": "In our tests on 74 crystals, 83 quadrupole couplings of various elements lay typically 10% from the measured ones, and within 25% four times in five, though small ones can be far off."}, "notes": ["The gradients are for atoms at rest. Vzz is the tensor's principal value of largest size. A coupling is the size of eQVzz/h, for the isotope's tabulated quadrupole moment Q (Stone, IAEA, INDC(NDS)-0833, 2021). A site's number counts its element's sites in the structure's order."], "caution": "Some of these results are doubtful; see the notes after them.", "values": {"sites": {"Sr": {"Vzz_1e21_V_per_m2": 1.86, "asymmetry": 0.0, "isotope": "87Sr", "quadrupole_coupling_size_MHz": 13.7, "highest_NQR_line_MHz": 2.29}, "Mg": {"Vzz_1e21_V_per_m2": -0.05, "asymmetry": 0.0, "isotope": "25Mg", "quadrupole_coupling_size_MHz": 0.248, "highest_NQR_line_MHz": 0.074}, "Al1": {"Vzz_1e21_V_per_m2": -1.21, "asymmetry": 0.0, "Vzz_axis": "along c", "isotope": "27Al", "quadrupole_coupling_size_MHz": 4.31, "highest_NQR_line_MHz": 1.29}, "Al2": {"Vzz_1e21_V_per_m2": -0.94, "asymmetry": 0.0, "Vzz_axis": "along c", "isotope": "27Al", "quadrupole_coupling_size_MHz": 3.34, "highest_NQR_line_MHz": 1.0}, "Al3": {"Vzz_1e21_V_per_m2": -0.28, "asymmetry": 0.25, "Vzz_axis": "at 40° to its shortest bond (to Al)", "isotope": "27Al", "quadrupole_coupling_size_MHz": 1.0, "highest_NQR_line_MHz": 0.297}}}, "structure": {"cell": {"a": 5.559, "c": 26.222}, "sites": [["Sr", "3a", 0, 0, 0], ["Mg", "6c", 0, 0, 0.145], ["Al", "3b", 0, 0, 0.5], ["Al", "6c", 0, 0, 0.335], ["Al", "18h", 0.1638, 0.8362, 0.2481]], "relaxed_in": "r²SCAN", "starting_structure": "a calculated one from the Alexandria database"}, "ground_state": {"method": "r²SCAN", "program": "dft", "energy_above_hull_meV_per_atom": 54, "magnetic_order": "none"}, "notes_on_the_results": {"notes": ["At Al3, a coarser mesh of k-points changes the gradient by 15%.", "By Löwdin's projections, Al1's p orbital along the axis of Vzz holds 0.75 electrons, and the two across it 0.91 each on average; Al2's p orbital along the axis of Vzz holds 0.67 electrons, and the two across it 0.69 each on average; Al3's p orbital along the axis of Vzz holds 0.68 electrons, and the two across it 0.83 each on average. These counts move charge from anions to cations, so they compare only between sites with like neighbours, and to about 0.03 electron. In our tests an imbalance of under 0.2 electron followed the gradient poorly.", "At Sr and Mg, a coarser mesh of k-points may change the gradient by up to a quarter, or by 0.04 × 10²¹ V/m² where it is small."]}, "run_times": {"this_property": ["r²SCAN single point with electric field gradients (12 atoms, 864 k-points): 6 s on 16 vCPUs (AMD EPYC).", "r²SCAN single point with electric field gradients (12 atoms, 392 k-points): 11 s on 4 vCPUs (AMD EPYC).", "r²SCAN single point (12 atoms, 392 k-points): 15 s on 4 vCPUs (AMD EPYC).", "Together these used 3.3 vCPU-minutes."]}}